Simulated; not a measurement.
{"material": "amorphous Sb₅₅Ge₈S₃₇", "nominal_atomic_percent": {"Ge": 8.0, "S": 37.0, "Sb": 55.0}, "how_its_cells_were_made": "A learned potential (a NEP) cooled 6 melts of about 100 atoms (starting temperature 1200 K) at 0.7 K/ps, under 0.3 GPa, and another, PET-MAD, annealed them. VASP, in r²SCAN+rVV10 without spin, then relaxed each glass's atoms and volume at 0 K. The melts were cooled under a load, which was chosen to bring six trial glasses near their measured densities. So fast a quench leaves more disorder than a real glass has, and the composition may really crystallise or unmix.", "cell": "Number 2 of 6. One cell's values scatter about the glass's.", "atoms_in_the_cell": {"Ge": 8, "S": 38, "Sb": 56}, "structure": {"method": "A learned potential's quench, last relaxed in r²SCAN+rVV10 by our DFT code.", "cubic_cell_side_angstrom": 14.415, "positions_angstrom": {"Ge": [[3.19, 8.98, 4.17], [3.99, 0.84, 5.93], [7.16, 11.0, 0.45], [14.03, 8.92, 0.05], [9.54, 10.74, 9.25], [9.52, 4.33, 11.72], [7.81, 1.86, 4.99], [6.79, 10.62, 7.17]], "S": [[11.99, 8.04, 0.39], [12.22, 9.86, 4.15], [13.73, 9.84, 12.46], [8.49, 2.29, 11.79], [12.91, 12.92, 6.0], [7.72, 11.44, 12.78], [8.06, 12.12, 8.35], [6.52, 5.16, 13.8], [11.09, 10.32, 7.7], [4.5, 8.03, 5.71], [10.7, 4.3, 13.63], [13.12, 4.98, 1.57], [6.18, 4.43, 10.24], [1.29, 7.47, 0.1], [12.59, 4.48, 5.57], [4.2, 8.23, 2.32], [13.17, 4.1, 10.69], [9.21, 1.5, 0.83], [9.43, 9.2, 2.56], [4.72, 8.31, 13.4], [11.58, 7.35, 11.28], [6.35, 0.27, 13.84], [8.38, 12.51, 1.61], [1.09, 8.34, 4.24], [11.96, 13.09, 2.72], [14.38, 10.71, 1.32], [3.55, 0.2, 9.46], [4.98, 11.44, 8.21], [10.84, 14.17, 8.14], [8.66, 9.1, 10.45], [14.21, 9.06, 8.97], [7.62, 8.64, 7.58], [8.92, 7.57, 13.7], [7.14, 10.81, 4.98], [4.97, 11.66, 0.7], [10.82, 11.88, 10.76], [3.56, 11.13, 4.51], [7.02, 1.24, 8.32]], "Sb": [[9.34, 5.11, 2.85], [10.8, 6.9, 8.99], [9.9, 14.2, 10.43], [5.95, 0.0, 10.13], [12.99, 5.22, 13.46], [6.03, 2.35, 11.93], [8.6, 3.62, 6.91], [8.77, 13.72, 13.93], [10.25, 9.22, 12.35], [11.8, 6.78, 2.59], [8.81, 8.94, 5.19], [4.32, 0.48, 3.28], [1.01, 3.08, 7.64], [12.66, 13.35, 13.5], [12.47, 12.33, 8.4], [3.72, 2.35, 8.21], [6.63, 2.12, 2.55], [13.7, 0.77, 1.08], [10.3, 5.48, 5.53], [11.0, 4.03, 9.45], [6.59, 5.66, 6.7], [12.08, 1.18, 11.83], [10.4, 1.14, 4.5], [4.86, 3.76, 5.41], [4.79, 8.02, 9.69], [3.93, 5.42, 10.64], [1.87, 1.99, 11.89], [1.52, 12.37, 3.88], [2.99, 10.03, 10.82], [7.51, 6.17, 11.78], [0.96, 3.61, 3.62], [0.39, 3.04, 14.07], [7.56, 8.45, 1.19], [3.03, 2.63, 1.9], [2.38, 14.23, 13.77], [0.7, 8.27, 11.12], [2.86, 7.89, 7.57], [11.21, 2.25, 1.91], [5.03, 4.58, 2.71], [4.2, 5.9, 13.57], [6.52, 14.29, 6.33], [14.36, 0.58, 10.19], [4.89, 12.86, 12.94], [0.01, 1.11, 4.54], [10.76, 12.68, 4.81], [7.24, 6.75, 4.12], [0.66, 12.76, 11.95], [14.34, 10.35, 5.3], [12.44, 2.13, 6.39], [11.9, 10.8, 1.84], [2.6, 10.75, 8.0], [1.7, 13.87, 6.34], [0.51, 5.29, 9.41], [2.26, 4.95, 5.83], [13.41, 7.06, 7.68], [3.04, 9.33, 0.48]]}}, "density": {"method": "The volume that VASP's r²SCAN+rVV10 gave after the learned potential's quench.", "known_error": "It was about 4% under the measured density in 32 chalcogenide glasses and films.", "g_per_cm3": 4.78}, "thermal_conductivity": {"method": "Calculated by the harmonic theory of Allen and Feldman, in r²SCAN+rVV10 without spin, by our plane-wave PAW DFT code. That relaxed the cell's atoms again at its volume, to 0.003 eV/Å, and found its force constants by perturbation theory, at 300 eV and Γ. They were interpolated to 4×4×4 wavevectors, with the long-ranged forces of the Born charges. A mode's diffusivity sums its couplings to the others by the heat flux, and we gave that sum's delta function a Gaussian's standard deviation of 0.44 meV, which is four spacings of the lower half of the modes. The modes have Bose–Einstein statistics, and the structure is frozen at every temperature. Anharmonicity, the long free paths of sound waves, any electrons' heat and a film's interfaces are left out.", "known_error": "It usually reads low, and it failed its check on changes. For about 35 chalcogenide glasses and films at room temperature, it gave a median of about 0.75 of the measured value, and 0.6 to 1.15 for eight in ten. Most bulk selenides read about 0.7, as did Ge₂Sb₂Te₅, the best-measured film, while one laboratory's films and two Te-rich glasses mostly read high. It followed the changes among bulk Ge–Ga–Se glasses, but among like tellurides it did worse than assuming none. Other temperatures are unchecked, and many such glasses soften or crystallise below 600 K.", "at_300_k_w_per_m_k": 0.151, "along_x_y_and_z_at_300_k_w_per_m_k": [0.162, 0.15, 0.139], "by_temperature_w_per_m_k": {"100 K": 0.134, "150 K": 0.143, "200 K": 0.147, "250 K": 0.149, "300 K": 0.151, "400 K": 0.152, "500 K": 0.152, "600 K": 0.153}}, "dielectric_response": {"method": "Perturbation theory in r²SCAN+rVV10 by our DFT code, on one shifted k-point, with the ions' part from the harmonic modes at Γ. One soft mode can dominate that part in a cell.", "known_error": "These weren't checked against measurements, and defect levels in a quenched cell's gap can inflate them. In 99 chalcogenide cells the electronic constant was a median 6% above that of a method in VASP, and the static one 9%. In this cell, the program warned that the k-points may be too few for this response.", "electronic_dielectric_constant": 13.4, "static_dielectric_constant": 22.6, "mean_born_charges_e": {"Ge": 2.55, "S": -2.25, "Sb": 1.16}}, "run_times": ["r²SCAN+rVV10 relaxation, perturbation theory with a field and Allen–Feldman sums in our DFT code (102 atoms): 837 s on 16 vCPUs (AMD EPYC)."]}